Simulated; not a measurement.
{"formula": "MgNi4B", "space_group": "P6/mmm", "property": "relaxed structure and formation energy", "method": {"name": "r²SCAN", "program": "dft", "known_error": "On alloys and other crystals with few anions or none in our tests, it missed measured formation enthalpies by 0.05 eV per atom and volumes by 1.5% on average. Its competing phases and elements may have used any of our builds. Put on one zero, their energies agreed within 0.13 meV per atom in nine of ten, but about one magnetic run in fifty ended in another state."}, "notes": ["A learned potential took the relaxation's first steps, and DFT finished it. No distortion of lower symmetry was looked for, except any that an order of spins or orbitals brings, so the crystal may be unstable against one.", "The hull is built from a list of measured and predicted phases of these elements, in the same method. Most of those were relaxed by a learned potential and then loosely by DFT, which in a few left the potential's cell as it was.", "In our tests the cohesive energies of 22 transition metals missed by 0.4 eV per atom on average, and a compound carries its elements' errors in proportion.", "The states at the Fermi level are averaged over about 0.1 eV.", "A label such as Mg1 counts that element's sites, in the structure's order.", "The formation energy is relative to hcp Mg, ferromagnetic fcc Ni and α-rhombohedral B.", "Our list of phases has no other structure of this formula, so none was compared."], "values": {"formation_energy_eV_per_atom": -0.171, "energy_above_hull_meV_per_atom": 100, "cohesive_energy_eV_per_atom": 4.59, "band_gap_eV": 0.0, "states_at_fermi_level_per_eV_per_atom": 0.6, "unenhanced_sommerfeld_coefficient_mJ_per_K2_per_mol_of_atoms": 1.4, "density_g_per_cm3": 6.58, "volume_Å3_per_atom": 11.36, "magnetic_order": "none", "dimensions_of_bonding": 3, "is_polar": false, "nearest_neighbours_Å": {"Ni–B": 1.97, "Ni–Ni": 2.41, "Mg–B": 2.78, "Mg–Ni": 2.78}, "neighbours": {"Mg1": "18 Ni (6 at 2.78 and 12 at 3.12 Å) and 2 Mg at 3.39 Å", "Mg2": "6 B at 2.78 Å, 12 Ni at 2.79 Å and 2 Mg at 3.39 Å", "Ni1": "9 Ni (6 at 2.43 and 3 at 2.78 Å) and 3 Mg at 2.78 Å", "Ni2": "2 B at 1.97 Å (90° apart), 6 Ni (4 at 2.41 and 2 at 2.43 Å) and 4 Mg (2 at 2.79 and 2 at 3.12 Å) [1 more Ni at 2.80 Å]", "B": "6 Ni at 1.97 Å and 3 Mg at 2.78 Å"}, "lowest_mixture_of_other_formulas": [{"formula": "Mg3Ni20B6", "space_group": "Fm-3m", "share_of_atoms": 0.659, "formation_energy_eV_per_atom": -0.289, "structure_is_from": "the Materials Project"}, {"formula": "Mg3Ni7B2", "space_group": "R-3m", "share_of_atoms": 0.182, "formation_energy_eV_per_atom": -0.296, "structure_is_by_analogy": true}, {"formula": "MgNi2", "space_group": "P6_3/mmc", "share_of_atoms": 0.159, "formation_energy_eV_per_atom": -0.167, "structure_is_from": "the Materials Project"}], "energy_above_that_mixture_meV_per_atom": 100}, "structure": {"cell": {"a": 4.82, "c": 6.774}, "sites": [["Mg", "1a", 0, 0, 0], ["Mg", "1b", 0, 0, 0.5], ["Ni", "2c", "1/3", "2/3", 0], ["Ni", "6i", 0.5, 0, 0.2935], ["B", "2d", "1/3", "2/3", 0.5]], "relaxed_in": "r²SCAN", "before_relaxation": {"source": "a calculated one from the Alexandria database", "space_group": "P6/mmm", "cell": {"a": 4.881, "c": 6.835}, "sites": [["Mg", "1a", 0, 0, 0], ["Mg", "1b", 0, 0, 0.5], ["Ni", "2c", "1/3", "2/3", 0], ["Ni", "6i", 0.5, 0, 0.295], ["B", "2d", "1/3", "2/3", 0.5]]}}, "notes_on_the_results": {"notes": ["The relaxed crystal is itself among the listed phases, one built by analogy with a form of CaNi₄B.", "No lower state came from starting with parallel or opposed spins. The first, coarse run had moments, which died in the relaxation."]}, "run_times": {"relaxation_and_ground_state": ["The learned potential PET-OMat, first guess at the structure, which DFT may not use (12 atoms): 9 s on 4 vCPUs (AMD EPYC).", "r²SCAN single point, 7 runs (12 atoms): from 10 s (384 k-points, light settings) to 34 s (384 k-points, spin-polarised, light settings) on 4 vCPUs (Intel Xeon), summing to 2.5 min.", "r²SCAN single point, 4 runs (24 atoms, 192 k-points, spin-polarised, light settings): 8 to 39 s each on 16 vCPUs, summing to 75 s.", "r²SCAN relaxation, 2 runs (12 atoms, 384 k-points, spin-polarised, 6 steps): 19 s each on 16 vCPUs (Intel Xeon).", "r²SCAN single point with band energies (12 atoms, 384 k-points, bands at 152 k-points): 6 s on 16 vCPUs (AMD EPYC).", "Together these used 42 vCPU-minutes."]}}